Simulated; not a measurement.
{"formula": "InAsSe3", "space_group": "Cmc2_1", "property": "orbital make-up of the electronic states", "method": {"name": "r²SCAN+rVV10, with Löwdin's projections of the states", "program": "our DFT code", "known_error": "In our tests on 61 crystals, our DFT code and VASP agreed within 0.05 eV on a centre and 1 point on a share nine times in ten, but another choice of orbitals often changes a share by 10 to 60% of itself, and typically moves a centre by 0.1 eV, or by 0.3 for an early metal's d and 0.7 for a metal's p."}, "notes": ["Our DFT code projects the states on free atoms' orbitals, made orthogonal by Löwdin's method, and our own script averages over energy, so counts and shares are approximate.", "A shell's centre is the mean energy of the middle 80% of its filled states, over all its element's atoms, and its marks are the means around their 10% and 90% points. Its count includes its share of the bonds, so a formally empty shell has one too.", "Energies are from the valence-band top, and states are counted down to −17 eV. A shell may have gaps between its marks, so its centre is a mean and needn't be a level. Weight in a distant band can pull a mark far out, and the centre too.", "The shares of the highest filled and the lowest empty state are means over any states that are degenerate with them. Those within 0.3 eV can differ, since a flatter band nearby can outweigh that state.", "The rest of the states lies in shells that aren't named, such as most elements' outer s, or in no orbital, as between the atoms.", "These states are calculated without spin–orbit coupling, which would split In 5p and Se 4p."], "caution": "The crystal's structure or ground state is in some doubt; see the notes after the results.", "structure": {"cell": {"a": 3.855, "b": 19.414, "c": 6.598}, "sites": [["In", "4a", 0, 0.162, 0], ["As", "4a", 0, 0.3522, 0.0001], ["Se", "4a", 0, 0.0791, 0.3424], ["Se", "4a", 0, 0.2502, 0.6535], ["Se", "4a", 0, 0.4164, 0.3236]], "relaxed_in": "r²SCAN+rVV10", "starting_structure": "a calculated one from the Alexandria database"}, "values": {"filled_shells": {"In 5s": {"electrons_per_atom": 1.0, "centre_eV": -5.97, "lower_mark_eV": -12.0, "upper_mark_eV": -3.1}, "In 5p": {"electrons_per_atom": 1.6, "centre_eV": null, "lower_mark_eV": null, "upper_mark_eV": -1.6}, "As 4s": {"electrons_per_atom": 1.9, "centre_eV": -10.13, "lower_mark_eV": -14.5, "upper_mark_eV": -1.6}, "As 4p": {"electrons_per_atom": 2.7, "centre_eV": null, "lower_mark_eV": null, "upper_mark_eV": -2.0}, "Se 4p": {"electrons_per_atom": 4.4, "centre_eV": -2.61, "lower_mark_eV": -5.8, "upper_mark_eV": -0.7}}, "shares_within_0.3_eV_of_the_valence_band_top_percent": {"Se 4p": 76, "As 4s": 15, "As 4p": 4, "In 5p": 2, "In 5s": 1, "the rest": 3}, "shares_within_0.3_eV_of_the_conduction_band_bottom_percent": {"As 4p": 37, "Se 4p": 31, "In 5s": 15, "In 5p": 3, "the rest": 13}, "shares_of_the_highest_filled_state_percent": {"Se 4p": 78, "As 4s": 18, "As 4p": 2, "In 5p": 1, "the rest": 2}, "shares_of_the_lowest_empty_state_percent": {"As 4p": 31, "Se 4p": 28, "In 5s": 22, "In 5p": 4, "the rest": 15}}, "ground_state": {"method": "r²SCAN+rVV10", "program": "our DFT code", "energy_above_hull_meV_per_atom": 4, "magnetic_order": "none"}, "notes_on_the_results": {"notes": ["Part of In 5p lies far down, among the s bands, which pull its lower mark down to −13.8 eV, and can pull its centre too, which comes out at −6.09 eV, so neither is given as a value.", "Part of As 4p lies far down, among the s bands, which pull its lower mark down to −10.7 eV, and can pull its centre too, which comes out at −4.35 eV, so neither is given as a value.", "The remaining notes are on the crystal's structure and ground state.", "The crystal's relaxation moved far from the starting structure.", "At its size, the gap in r²SCAN+rVV10 is typically 20 to 40% too narrow, by our tests, and can be under half the real one."]}, "run_times": {"this_property": ["Our DFT code, r²SCAN+rVV10 single point with density of states (10 atoms, 196 k-points, 2,025-point k-mesh for the density of states): 55 s on 16 vCPUs (AMD EPYC)."]}}